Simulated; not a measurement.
{"material": "amorphous Al₀.₇Si₀.₃O₁.₂N₀.₃ on 4H-SiC", "family": "amorphous insulators on GaN and silicon carbide", "design": {"channel": "4H-SiC", "host": "Al", "guest": "Si", "share": 0.3, "nitrogen": 0.2}, "what": "one periodic stack of amorphous Al₀.₇Si₀.₃O₁.₂N₀.₃ and 4H-SiC(0001), with two interfaces", "formula": "Al32C120H24N16O64Si134", "method": "Quenched from the melt with the learned potential PET-MAD, and partly relaxed in r²SCAN with the channel's inner planes held. The barriers use this stack's line-up, HSE06 edges for the channel, and dielectric-dependent PBE0 edges for the vibrating glass. The channel is two mirrored halves, whose backs are capped with hydrogen and face each other across a gap.", "check_against_measurements": {"summary": "Barriers for holes were compared with 18 photoemission values from three groups, mostly of simple oxides on GaN. A change of insulator within one group's values was 0.63 eV off, against 1.03 eV for predicting no change, but among the metal oxides alone it was hardly better than predicting no change. Barriers for electrons failed the same check (1.6 eV off, no better than no change), and oxynitrides, the interface's own dipole and the other properties are unchecked.", "properties": {"barrier for holes": {"bar": "missed, with an error in a change of 0.63 eV, where 0.5 was allowed and predicting no change gives 1.03", "least_change_taken_as_resolved": "0.65 eV"}}, "failed": {"barrier for electrons": "an error in a change of 1.63 eV, against a bar of 0.50 and 1.60 for predicting no change"}}, "known_limit": "Against 12 measured cases on GaN and SiC, ten of this method's conduction edges were within about 0.8 eV, as often high as low. MgO's was about 3 eV too low, and that of an oxide of Al and Ti 1.5 eV too high. So a change in the barrier for electrons between insulators was no better than predicting none.", "caveats": ["By our own rule, a cell is partly crystallised if its cations' strongest Bragg peak is over half a perfect crystal's. Glassy ones have 0.15 to 0.4 of it, and some lie between.", "The hybrid's gaps of these glasses can miss those of real films by about 2 eV either way. Silica's is 9.9 eV against a measured 8.9 (Afanas'ev and Stesmans, 2000), and MgO's barriers on GaN are 2.3 eV for holes and 0.1 for electrons, against a measured 1.2 and 2.8 (Supardan and colleagues, 2019)."], "against_photoemission": "This very pair wasn't compared. In the check's Al₂O₃ on 4H-SiC, the insulator's conduction edge over the channel's valence edge is 0.82 eV below one group's measured value, and the barrier for holes is 0.71 eV above one group's measured value. Nitrogen moves the valence edge, and this design may miss by another amount.", "quench_ps": 13.8, "partly_crystallised": false, "strongest_bragg_peak_of_the_cations": 0.219, "barriers_ev": {"electrons": 1.043, "holes": 2.289}, "r2scan_gap_at_one_k_point_ev": 2.818, "largest_force_left_ev_angstrom": 0.023, "structure_from_learned_potential": {"lattice_angstrom": [[9.228, 5.328, 0.0], [-9.228, 5.328, 0.0], [0.0, 0.0, 44.556]], "sites_fractional": [["Si", 0.0035, 0.5005, 0.6164], ["Si", 0.1717, 0.8355, 0.613], ["Si", 0.9979, 0.9957, 0.6141], ["Si", 0.1661, 0.331, 0.615], ["Si", 0.3324, 0.6665, 0.615], ["Si", 0.3331, 0.1673, 0.6135], ["Si", 0.502, 0.5059, 0.6174], ["Si", 0.6693, 0.8308, 0.6144], ["Si", 0.5029, 0.001, 0.6144], ["Si", 0.6676, 0.3273, 0.6169], ["Si", 0.8426, 0.6686, 0.6168], ["Si", 0.8453, 0.1706, 0.6169], ["C", 0.1681, 0.6674, 0.6006], ["C", 0.3379, 0.0023, 0.6001], ["C", 0.165, 0.1637, 0.6005], ["C", 0.335, 0.5004, 0.6016], ["C", 0.5012, 0.8328, 0.6015], ["C", 0.503, 0.3367, 0.6029], ["C", 0.671, 0.665, 0.602], ["C", 0.8337, 0.9993, 0.6008], ["C", 0.6718, 0.1652, 0.6019], ["C", 0.8333, 0.497, 0.6028], ["C", 0.0043, 0.8336, 0.6001], ["C", 0.003, 0.3357, 0.6006], ["Si", 0.1665, 0.6661, 0.5584], ["Si", 0.3341, 0.0004, 0.5579], ["Si", 0.1659, 0.166, 0.5583], ["Si", 0.3336, 0.5001, 0.5589], ["Si", 0.5002, 0.8334, 0.5586], ["Si", 0.5011, 0.3349, 0.5593], ["Si", 0.6674, 0.6658, 0.5591], ["Si", 0.8334, 0.0002, 0.5586], ["Si", 0.6681, 0.1665, 0.559], ["Si", 0.8329, 0.4991, 0.5595], ["Si", 0.0004, 0.8332, 0.5582], ["Si", 0.0001, 0.3337, 0.5588], ["C", 0.1667, 0.5, 0.5445], ["C", 0.3333, 0.8333, 0.5445], ["C", 0.1667, 1.0, 0.5445], ["C", 0.3333, 0.3333, 0.5445], ["C", 0.5, 0.6667, 0.5445], ["C", 0.5, 0.1667, 0.5445], ["C", 0.6667, 0.5, 0.5445], ["C", 0.8333, 0.8333, 0.5445], ["C", 0.6667, 1.0, 0.5445], ["C", 0.8333, 0.3333, 0.5445], ["C", 0.0, 0.6667, 0.5445], ["C", 0.0, 0.1667, 0.5445], ["Si", 0.1667, 0.5, 0.502], ["Si", 0.3333, 0.8333, 0.502], ["Si", 0.1667, 1.0, 0.502], ["Si", 0.3333, 0.3333, 0.502], ["Si", 0.5, 0.6667, 0.502], ["Si", 0.5, 0.1667, 0.502], ["Si", 0.6667, 0.5, 0.502], ["Si", 0.8333, 0.8333, 0.502], ["Si", 0.6667, 1.0, 0.502], ["Si", 0.8333, 0.3333, 0.502], ["Si", 0.0, 0.6667, 0.502], ["Si", 0.0, 0.1667, 0.502], ["C", 0.1667, 0.6667, 0.4879], ["C", 0.3333, 0.0, 0.4879], ["C", 0.1667, 0.1667, 0.4879], ["C", 0.3333, 0.5, 0.4879], ["C", 0.5, 0.8333, 0.4879], ["C", 0.5, 0.3333, 0.4879], ["C", 0.6667, 0.6667, 0.4879], ["C", 0.8333, 0.0, 0.4879], ["C", 0.6667, 0.1667, 0.4879], ["C", 0.8333, 0.5, 0.4879], ["C", 0.0, 0.8333, 0.4879], ["C", 0.0, 0.3333, 0.4879], ["Si", 0.1667, 0.6667, 0.4455], ["Si", 0.3333, 0.0, 0.4455], ["Si", 0.1667, 0.1667, 0.4455], ["Si", 0.3333, 0.5, 0.4455], ["Si", 0.5, 0.8333, 0.4455], ["Si", 0.5, 0.3333, 0.4455], ["Si", 0.6667, 0.6667, 0.4455], ["Si", 0.8333, 0.0, 0.4455], ["Si", 0.6667, 0.1667, 0.4455], ["Si", 0.8333, 0.5, 0.4455], ["Si", 0.0, 0.8333, 0.4455], ["Si", 0.0, 0.3333, 0.4455], ["C", 1.0, 0.5, 0.4315], ["C", 0.1667, 0.8333, 0.4315], ["C", 0.0, 0.0, 0.4315], ["C", 0.1667, 0.3333, 0.4315], ["C", 0.3333, 0.6667, 0.4315], ["C", 0.3333, 0.1667, 0.4315], ["C", 0.5, 0.5, 0.4315], ["C", 0.6667, 0.8333, 0.4315], ["C", 0.5, 1.0, 0.4315], ["C", 0.6667, 0.3333, 0.4315], ["C", 0.8333, 0.6667, 0.4315], ["C", 0.8333, 0.1667, 0.4315], ["Si", 1.0, 0.5, 0.389], ["Si", 0.1667, 0.8333, 0.389], ["Si", 0.0, 0.0, 0.389], ["Si", 0.1667, 0.3333, 0.389], ["Si", 0.3333, 0.6667, 0.389], ["Si", 0.3333, 0.1667, 0.389], ["Si", 0.5, 0.5, 0.389], ["Si", 0.6667, 0.8333, 0.389], ["Si", 0.5, 1.0, 0.389], ["Si", 0.6667, 0.3333, 0.389], ["Si", 0.8333, 0.6667, 0.389], ["Si", 0.8333, 0.1667, 0.389], ["C", 0.1667, 0.6667, 0.3749], ["C", 0.3333, 0.0, 0.3749], ["C", 0.1667, 0.1667, 0.3749], ["C", 0.3333, 0.5, 0.3749], ["C", 0.5, 0.8333, 0.3749], ["C", 0.5, 0.3333, 0.3749], ["C", 0.6667, 0.6667, 0.3749], ["C", 0.8333, 0.0, 0.3749], ["C", 0.6667, 0.1667, 0.3749], ["C", 0.8333, 0.5, 0.3749], ["C", 0.0, 0.8333, 0.3749], ["C", 0.0, 0.3333, 0.3749], ["H", 0.1667, 0.6667, 0.3508], ["H", 0.3333, 0.0, 0.3508], ["H", 0.1667, 0.1667, 0.3508], ["H", 0.3333, 0.5, 0.3508], ["H", 0.5, 0.8333, 0.3508], ["H", 0.5, 0.3333, 0.3508], ["H", 0.6667, 0.6667, 0.3508], ["H", 0.8333, 0.0, 0.3508], ["H", 0.6667, 0.1667, 0.3508], ["H", 0.8333, 0.5, 0.3508], ["H", 0.0, 0.8333, 0.3508], ["H", 0.0, 0.3333, 0.3508], ["Si", 0.0054, 0.5077, 0.0013], ["Si", 0.1649, 0.8414, 0.0006], ["Si", 0.999, 0.012, 0.9989], ["Si", 0.167, 0.3368, 0.0007], ["Si", 0.3311, 0.6672, 0.0012], ["Si", 0.3391, 0.1719, 0.9972], ["Si", 0.5004, 0.5063, 0.0001], ["Si", 0.6665, 0.84, 0.9997], ["Si", 0.4918, 0.9953, 0.0019], ["Si", 0.6636, 0.3404, 0.0014], ["Si", 0.8399, 0.6737, 0.999], ["Si", 0.8324, 0.1797, 0.9983], ["C", 0.1671, 0.6745, 0.0146], ["C", 0.3313, 0.0046, 0.0144], ["C", 0.171, 0.1718, 0.0129], ["C", 0.3325, 0.502, 0.0146], ["C", 0.4988, 0.834, 0.0156], ["C", 0.4994, 0.3389, 0.0146], ["C", 0.671, 0.6727, 0.0128], ["C", 0.8318, 0.0101, 0.013], ["C", 0.6621, 0.1694, 0.0127], ["C", 0.8351, 0.5043, 0.0136], ["C", 0.9991, 0.8418, 0.0139], ["C", 0.0004, 0.338, 0.0148], ["Si", 0.1669, 0.6682, 0.0568], ["Si", 0.3326, 0.0009, 0.0566], ["Si", 0.1679, 0.1674, 0.0558], ["Si", 0.3332, 0.5, 0.0567], ["Si", 0.4999, 0.8332, 0.0571], ["Si", 0.4993, 0.3338, 0.0566], ["Si", 0.6678, 0.6679, 0.0559], ["Si", 0.8331, 0.0022, 0.0559], ["Si", 0.6662, 0.1668, 0.0563], ["Si", 0.8336, 0.5009, 0.0566], ["Si", 0.9996, 0.8351, 0.0563], ["Si", 0.9999, 0.3335, 0.0568], ["C", 0.1667, 0.5, 0.0705], ["C", 0.3333, 0.8333, 0.0705], ["C", 0.1667, 1.0, 0.0705], ["C", 0.3333, 0.3333, 0.0705], ["C", 0.5, 0.6667, 0.0705], ["C", 0.5, 0.1667, 0.0705], ["C", 0.6667, 0.5, 0.0705], ["C", 0.8333, 0.8333, 0.0705], ["C", 0.6667, 1.0, 0.0705], ["C", 0.8333, 0.3333, 0.0705], ["C", 0.0, 0.6667, 0.0705], ["C", 0.0, 0.1667, 0.0705], ["Si", 0.1667, 0.5, 0.113], ["Si", 0.3333, 0.8333, 0.113], ["Si", 0.1667, 1.0, 0.113], ["Si", 0.3333, 0.3333, 0.113], ["Si", 0.5, 0.6667, 0.113], ["Si", 0.5, 0.1667, 0.113], ["Si", 0.6667, 0.5, 0.113], ["Si", 0.8333, 0.8333, 0.113], ["Si", 0.6667, 1.0, 0.113], ["Si", 0.8333, 0.3333, 0.113], ["Si", 0.0, 0.6667, 0.113], ["Si", 0.0, 0.1667, 0.113], ["C", 0.1667, 0.6667, 0.1272], ["C", 0.3333, 0.0, 0.1272], ["C", 0.1667, 0.1667, 0.1272], ["C", 0.3333, 0.5, 0.1272], ["C", 0.5, 0.8333, 0.1272], ["C", 0.5, 0.3333, 0.1272], ["C", 0.6667, 0.6667, 0.1272], ["C", 0.8333, 0.0, 0.1272], ["C", 0.6667, 0.1667, 0.1272], ["C", 0.8333, 0.5, 0.1272], ["C", 0.0, 0.8333, 0.1272], ["C", 0.0, 0.3333, 0.1272], ["Si", 0.1667, 0.6667, 0.1695], ["Si", 0.3333, 0.0, 0.1695], ["Si", 0.1667, 0.1667, 0.1695], ["Si", 0.3333, 0.5, 0.1695], ["Si", 0.5, 0.8333, 0.1695], ["Si", 0.5, 0.3333, 0.1695], ["Si", 0.6667, 0.6667, 0.1695], ["Si", 0.8333, 0.0, 0.1695], ["Si", 0.6667, 0.1667, 0.1695], ["Si", 0.8333, 0.5, 0.1695], ["Si", 0.0, 0.8333, 0.1695], ["Si", 0.0, 0.3333, 0.1695], ["C", 1.0, 0.5, 0.1835], ["C", 0.1667, 0.8333, 0.1835], ["C", 0.0, 0.0, 0.1835], ["C", 0.1667, 0.3333, 0.1835], ["C", 0.3333, 0.6667, 0.1835], ["C", 0.3333, 0.1667, 0.1835], ["C", 0.5, 0.5, 0.1835], ["C", 0.6667, 0.8333, 0.1835], ["C", 0.5, 1.0, 0.1835], ["C", 0.6667, 0.3333, 0.1835], ["C", 0.8333, 0.6667, 0.1835], ["C", 0.8333, 0.1667, 0.1835], ["Si", 1.0, 0.5, 0.226], ["Si", 0.1667, 0.8333, 0.226], ["Si", 0.0, 0.0, 0.226], ["Si", 0.1667, 0.3333, 0.226], ["Si", 0.3333, 0.6667, 0.226], ["Si", 0.3333, 0.1667, 0.226], ["Si", 0.5, 0.5, 0.226], ["Si", 0.6667, 0.8333, 0.226], ["Si", 0.5, 1.0, 0.226], ["Si", 0.6667, 0.3333, 0.226], ["Si", 0.8333, 0.6667, 0.226], ["Si", 0.8333, 0.1667, 0.226], ["C", 0.1667, 0.6667, 0.2402], ["C", 0.3333, 0.0, 0.2402], ["C", 0.1667, 0.1667, 0.2402], ["C", 0.3333, 0.5, 0.2402], ["C", 0.5, 0.8333, 0.2402], ["C", 0.5, 0.3333, 0.2402], ["C", 0.6667, 0.6667, 0.2402], ["C", 0.8333, 0.0, 0.2402], ["C", 0.6667, 0.1667, 0.2402], ["C", 0.8333, 0.5, 0.2402], ["C", 0.0, 0.8333, 0.2402], ["C", 0.0, 0.3333, 0.2402], ["H", 0.1667, 0.6667, 0.2642], ["H", 0.3333, 0.0, 0.2642], ["H", 0.1667, 0.1667, 0.2642], ["H", 0.3333, 0.5, 0.2642], ["H", 0.5, 0.8333, 0.2642], ["H", 0.5, 0.3333, 0.2642], ["H", 0.6667, 0.6667, 0.2642], ["H", 0.8333, 0.0, 0.2642], ["H", 0.6667, 0.1667, 0.2642], ["H", 0.8333, 0.5, 0.2642], ["H", 0.0, 0.8333, 0.2642], ["H", 0.0, 0.3333, 0.2642], ["O", 0.0683, 0.6938, 0.9154], ["Si", 0.3131, 0.1585, 0.6852], ["O", 0.1661, 0.8961, 0.7538], ["O", 0.0205, 0.5828, 0.8632], ["Al", 0.0298, 0.8484, 0.6701], ["Al", 0.8899, 0.2351, 0.8137], ["Si", 0.4983, 0.1828, 0.7378], ["O", 0.2816, 0.985, 0.9073], ["Al", 0.2757, 0.6948, 0.7957], ["O", 0.6627, 0.2976, 0.7467], ["N", 0.1697, 0.3278, 0.6527], ["Al", 0.2594, 0.2782, 0.7354], ["O", 0.1011, 0.6904, 0.8007], ["Si", 0.3733, 0.5474, 0.8467], ["O", 0.8766, 0.6915, 0.6525], ["O", 0.9793, 0.8713, 0.9189], ["Si", 0.8323, 0.6291, 0.7173], ["Al", 0.8233, 0.9873, 0.6718], ["Al", 0.1787, 0.8156, 0.8842], ["Si", 0.4664, 0.8339, 0.8747], ["O", 0.6814, 0.1175, 0.6982], ["N", 0.4844, 0.8607, 0.9116], ["O", 0.6601, 0.3518, 0.9632], ["N", 0.3686, 0.1774, 0.9591], ["N", 0.3107, 0.4374, 0.7589], ["O", 0.894, 0.8783, 0.7587], ["O", 0.6727, 0.5948, 0.7094], ["O", 0.3343, 0.6644, 0.9651], ["Si", 0.2117, 0.3824, 0.7926], ["Al", 0.2775, 0.8354, 0.7332], ["O", 0.4552, 0.8586, 0.8023], ["O", 0.2713, 0.2686, 0.8026], ["O", 0.3309, 0.6769, 0.652], ["O", 0.881, 0.5197, 0.7055], ["N", 0.4622, 0.1609, 0.7], ["N", 0.8459, 0.2357, 0.9594], ["O", 0.3132, 0.3044, 0.698], ["Al", 0.0934, 0.2976, 0.8837], ["N", 0.6176, 0.4433, 0.7958], ["O", 0.275, 0.6881, 0.7547], ["N", 0.1216, 0.4218, 0.7026], ["O", 0.5779, 0.1363, 0.8018], ["Si", 0.0142, 0.7749, 0.9408], ["O", 0.0751, 0.9439, 0.803], ["Al", 0.602, 0.6824, 0.6864], ["O", 0.1094, 0.912, 0.8641], ["Si", 0.5477, 0.0031, 0.7796], ["Al", 0.0065, 0.7887, 0.7756], ["Al", 0.6134, 0.9533, 0.7181], ["N", 0.8725, 0.167, 0.6546], ["O", 0.9926, 0.0315, 0.9634], ["N", 0.8353, 0.0637, 0.9057], ["O", 0.9787, 0.9707, 0.6512], ["O", 0.3144, 0.8168, 0.8634], ["Al", 0.9619, 0.5723, 0.8262], ["O", 0.0401, 0.2958, 0.7913], ["O", 0.5976, 0.1502, 0.9235], ["O", 0.944, 0.2163, 0.8544], ["Si", 0.736, 0.2877, 0.9402], ["Al", 0.4826, 0.807, 0.9488], ["O", 0.3317, 0.1634, 0.6499], ["O", 0.5047, 0.4922, 0.8463], ["O", 0.5111, 0.3901, 0.9051], ["O", 0.0139, 0.5067, 0.6522], ["Al", 0.9808, 0.5161, 0.8992], ["O", 0.4191, 0.6041, 0.7031], ["O", 0.0546, 0.3993, 0.9126], ["Al", 0.6118, 0.8689, 0.8274], ["Si", 0.4951, 0.3551, 0.8698], ["Al", 0.9629, 0.0244, 0.925], ["Al", 0.6464, 0.3032, 0.8197], ["O", 0.4429, 0.0147, 0.7527], ["N", 0.2867, 0.5388, 0.8134], ["O", 0.1459, 0.3379, 0.9636], ["O", 0.8159, 0.4073, 0.9151], ["O", 0.8683, 0.6195, 0.7559], ["N", 0.495, 0.7195, 0.8543], ["Si", 0.024, 0.3681, 0.9494], ["Al", 0.4376, 0.3704, 0.78], ["O", 0.8741, 0.6766, 0.9624], ["O", 0.4989, 0.4998, 0.9639], ["O", 0.7796, 0.038, 0.8087], ["O", 0.1829, 0.8458, 0.6508], ["O", 0.1571, 0.8505, 0.9634], ["Si", 0.0282, 0.2609, 0.6777], ["Al", 0.2796, 0.5509, 0.7309], ["O", 0.6767, 0.8278, 0.6513], ["O", 0.8646, 0.6819, 0.8263], ["O", 0.1153, 0.1562, 0.9005], ["O", 0.426, 0.8723, 0.7065], ["Al", 0.3148, 0.4669, 0.6753], ["N", 0.6401, 0.9965, 0.8622], ["Al", 0.764, 0.4384, 0.7716], ["O", 0.8657, 0.9317, 0.853], ["Al", 0.6507, 0.031, 0.9058], ["O", 0.4653, 0.9625, 0.9652], ["O", 0.6491, 0.843, 0.9636], ["O", 0.1644, 0.0148, 0.6959], ["Al", 0.9779, 0.8755, 0.837], ["O", 0.6536, 0.291, 0.6535], ["O", 0.488, 0.0001, 0.6528], ["Al", 0.3987, 0.0446, 0.9387], ["Al", 0.2149, 0.0788, 0.8848], ["Si", 0.8232, 0.0445, 0.8676], ["O", 0.0275, 0.5108, 0.9643], ["O", 0.4929, 0.5296, 0.6549], ["Al", 0.6686, 0.6049, 0.8193], ["O", 0.9415, 0.8012, 0.7068], ["N", 0.8417, 0.3889, 0.8084], ["O", 0.2548, 0.4377, 0.8703], ["O", 0.6718, 0.763, 0.8045], ["Al", 0.3189, 0.8133, 0.6728], ["Al", 0.7701, 0.9149, 0.7773], ["Al", 0.038, 0.5354, 0.6906], ["O", 0.1699, 0.7214, 0.7006], ["Al", 0.0024, 0.9809, 0.7243], ["O", 0.6279, 0.3411, 0.8564], ["Al", 0.4875, 0.3588, 0.9433], ["Al", 0.2014, 0.0772, 0.7765], ["N", 0.3765, 0.2149, 0.7553], ["Si", 0.5843, 0.1512, 0.676], ["O", 0.7051, 0.8684, 0.7024], ["O", 0.3442, 0.2124, 0.8628], ["O", 0.9705, 0.1049, 0.6992], ["O", 0.1074, 0.1253, 0.7494], ["N", 0.6533, 0.9654, 0.7576]]}, "structure_after_r2scan": {"lattice_angstrom": [[9.228, 5.328, 0.0], [-9.228, 5.328, 0.0], [0.0, 0.0, 44.556]], "sites_fractional": [["Si", 0.0017, 0.4977, 0.616], ["Si", 0.1698, 0.8327, 0.6129], ["Si", 0.996, 0.9927, 0.614], ["Si", 0.1645, 0.3283, 0.6149], ["Si", 0.3311, 0.6642, 0.6147], ["Si", 0.331, 0.1643, 0.6135], ["Si", 0.5004, 0.503, 0.617], ["Si", 0.667, 0.8285, 0.6141], ["Si", 0.5006, 0.9982, 0.614], ["Si", 0.6654, 0.324, 0.6169], ["Si", 0.8402, 0.6655, 0.6165], ["Si", 0.8434, 0.1677, 0.6167], ["C", 0.1665, 0.665, 0.6005], ["C", 0.336, 1.0, 0.6], ["C", 0.1636, 0.1612, 0.6005], ["C", 0.3336, 0.4982, 0.6015], ["C", 0.4997, 0.8308, 0.6013], ["C", 0.5013, 0.3339, 0.603], ["C", 0.6694, 0.6629, 0.6019], ["C", 0.8322, 0.9969, 0.6006], ["C", 0.67, 0.1627, 0.6018], ["C", 0.8312, 0.4942, 0.6028], ["C", 0.0027, 0.831, 0.6], ["C", 0.0017, 0.3334, 0.6005], ["Si", 0.1662, 0.6658, 0.5584], ["Si", 0.3337, 1.0, 0.558], ["Si", 0.1655, 0.1654, 0.5584], ["Si", 0.3333, 0.4997, 0.5589], ["Si", 0.5, 0.8331, 0.5586], ["Si", 0.5009, 0.3345, 0.5593], ["Si", 0.6671, 0.6653, 0.5591], ["Si", 0.8331, 0.9998, 0.5585], ["Si", 0.6679, 0.1661, 0.559], ["Si", 0.8324, 0.4985, 0.5595], ["Si", 0.0003, 0.8328, 0.5582], ["Si", 0.9999, 0.3333, 0.5587], ["C", 0.1667, 0.5, 0.5445], ["C", 0.3333, 0.8333, 0.5445], ["C", 0.1667, 1.0, 0.5445], ["C", 0.3333, 0.3333, 0.5445], ["C", 0.5, 0.6667, 0.5445], ["C", 0.5, 0.1667, 0.5445], ["C", 0.6667, 0.5, 0.5445], ["C", 0.8333, 0.8333, 0.5445], ["C", 0.6667, 1.0, 0.5445], ["C", 0.8333, 0.3333, 0.5445], ["C", 0.0, 0.6667, 0.5445], ["C", 0.0, 0.1667, 0.5445], ["Si", 0.1667, 0.5, 0.502], ["Si", 0.3333, 0.8333, 0.502], ["Si", 0.1667, 1.0, 0.502], ["Si", 0.3333, 0.3333, 0.502], ["Si", 0.5, 0.6667, 0.502], ["Si", 0.5, 0.1667, 0.502], ["Si", 0.6667, 0.5, 0.502], ["Si", 0.8333, 0.8333, 0.502], ["Si", 0.6667, 1.0, 0.502], ["Si", 0.8333, 0.3333, 0.502], ["Si", 0.0, 0.6667, 0.502], ["Si", 0.0, 0.1667, 0.502], ["C", 0.1667, 0.6667, 0.4879], ["C", 0.3333, 0.0, 0.4879], ["C", 0.1667, 0.1667, 0.4879], ["C", 0.3333, 0.5, 0.4879], ["C", 0.5, 0.8333, 0.4879], ["C", 0.5, 0.3333, 0.4879], ["C", 0.6667, 0.6667, 0.4879], ["C", 0.8333, 0.0, 0.4879], ["C", 0.6667, 0.1667, 0.4879], ["C", 0.8333, 0.5, 0.4879], ["C", 0.0, 0.8333, 0.4879], ["C", 0.0, 0.3333, 0.4879], ["Si", 0.1667, 0.6667, 0.4455], ["Si", 0.3333, 0.0, 0.4455], ["Si", 0.1667, 0.1667, 0.4455], ["Si", 0.3333, 0.5, 0.4455], ["Si", 0.5, 0.8333, 0.4455], ["Si", 0.5, 0.3333, 0.4455], ["Si", 0.6667, 0.6667, 0.4455], ["Si", 0.8333, 0.0, 0.4455], ["Si", 0.6667, 0.1667, 0.4455], ["Si", 0.8333, 0.5, 0.4455], ["Si", 0.0, 0.8333, 0.4455], ["Si", 0.0, 0.3333, 0.4455], ["C", 1.0, 0.5, 0.4315], ["C", 0.1667, 0.8333, 0.4315], ["C", 0.0, 0.0, 0.4315], ["C", 0.1667, 0.3333, 0.4315], ["C", 0.3333, 0.6667, 0.4315], ["C", 0.3333, 0.1667, 0.4315], ["C", 0.5, 0.5, 0.4315], ["C", 0.6667, 0.8333, 0.4315], ["C", 0.5, 1.0, 0.4315], ["C", 0.6667, 0.3333, 0.4315], ["C", 0.8333, 0.6667, 0.4315], ["C", 0.8333, 0.1667, 0.4315], ["Si", 1.0, 0.5, 0.389], ["Si", 0.1667, 0.8333, 0.389], ["Si", 0.0, 0.0, 0.389], ["Si", 0.1667, 0.3333, 0.389], ["Si", 0.3333, 0.6667, 0.389], ["Si", 0.3333, 0.1667, 0.389], ["Si", 0.5, 0.5, 0.389], ["Si", 0.6667, 0.8333, 0.389], ["Si", 0.5, 1.0, 0.389], ["Si", 0.6667, 0.3333, 0.389], ["Si", 0.8333, 0.6667, 0.389], ["Si", 0.8333, 0.1667, 0.389], ["C", 0.1667, 0.6667, 0.3749], ["C", 0.3333, 0.0, 0.3749], ["C", 0.1667, 0.1667, 0.3749], ["C", 0.3333, 0.5, 0.3749], ["C", 0.5, 0.8333, 0.3749], ["C", 0.5, 0.3333, 0.3749], ["C", 0.6667, 0.6667, 0.3749], ["C", 0.8333, 0.0, 0.3749], ["C", 0.6667, 0.1667, 0.3749], ["C", 0.8333, 0.5, 0.3749], ["C", 0.0, 0.8333, 0.3749], ["C", 0.0, 0.3333, 0.3749], ["H", 0.1667, 0.6667, 0.3508], ["H", 0.3333, 0.0, 0.3508], ["H", 0.1667, 0.1667, 0.3508], ["H", 0.3333, 0.5, 0.3508], ["H", 0.5, 0.8333, 0.3508], ["H", 0.5, 0.3333, 0.3508], ["H", 0.6667, 0.6667, 0.3508], ["H", 0.8333, 0.0, 0.3508], ["H", 0.6667, 0.1667, 0.3508], ["H", 0.8333, 0.5, 0.3508], ["H", 0.0, 0.8333, 0.3508], ["H", 0.0, 0.3333, 0.3508], ["Si", 0.0045, 0.5046, 0.0012], ["Si", 0.1636, 0.8375, 0.0004], ["Si", 0.9976, 0.0082, 0.9987], ["Si", 0.1658, 0.3341, 0.0006], ["Si", 0.3304, 0.6645, 0.0012], ["Si", 0.3377, 0.1689, 0.9972], ["Si", 0.4994, 0.5031, 0.9998], ["Si", 0.6661, 0.8372, 0.9996], ["Si", 0.4916, 0.993, 0.0018], ["Si", 0.6629, 0.3373, 0.0013], ["Si", 0.8385, 0.6702, 0.999], ["Si", 0.8315, 0.1761, 0.9985], ["C", 0.1663, 0.6717, 0.0144], ["C", 0.3302, 0.0013, 0.0142], ["C", 0.1694, 0.169, 0.0127], ["C", 0.3318, 0.4995, 0.0145], ["C", 0.4984, 0.8319, 0.0155], ["C", 0.4989, 0.3364, 0.0144], ["C", 0.6699, 0.67, 0.0126], ["C", 0.8313, 0.0069, 0.0131], ["C", 0.6614, 0.167, 0.0127], ["C", 0.8343, 0.5014, 0.0135], ["C", 0.9983, 0.8389, 0.0137], ["C", 0.9996, 0.3355, 0.0148], ["Si", 0.1667, 0.6678, 0.0567], ["Si", 0.3322, 0.0003, 0.0565], ["Si", 0.1678, 0.167, 0.0557], ["Si", 0.3331, 0.4994, 0.0566], ["Si", 0.4997, 0.8328, 0.057], ["Si", 0.4992, 0.3335, 0.0564], ["Si", 0.6677, 0.6673, 0.0558], ["Si", 0.8329, 0.0017, 0.0559], ["Si", 0.6659, 0.1663, 0.0562], ["Si", 0.8334, 0.5004, 0.0564], ["Si", 0.9994, 0.8346, 0.0562], ["Si", 0.9998, 0.3331, 0.0568], ["C", 0.1667, 0.5, 0.0705], ["C", 0.3333, 0.8333, 0.0705], ["C", 0.1667, 1.0, 0.0705], ["C", 0.3333, 0.3333, 0.0705], ["C", 0.5, 0.6667, 0.0705], ["C", 0.5, 0.1667, 0.0705], ["C", 0.6667, 0.5, 0.0705], ["C", 0.8333, 0.8333, 0.0705], ["C", 0.6667, 1.0, 0.0705], ["C", 0.8333, 0.3333, 0.0705], ["C", 0.0, 0.6667, 0.0705], ["C", 0.0, 0.1667, 0.0705], ["Si", 0.1667, 0.5, 0.113], ["Si", 0.3333, 0.8333, 0.113], ["Si", 0.1667, 1.0, 0.113], ["Si", 0.3333, 0.3333, 0.113], ["Si", 0.5, 0.6667, 0.113], ["Si", 0.5, 0.1667, 0.113], ["Si", 0.6667, 0.5, 0.113], ["Si", 0.8333, 0.8333, 0.113], ["Si", 0.6667, 1.0, 0.113], ["Si", 0.8333, 0.3333, 0.113], ["Si", 0.0, 0.6667, 0.113], ["Si", 0.0, 0.1667, 0.113], ["C", 0.1667, 0.6667, 0.1272], ["C", 0.3333, 0.0, 0.1272], ["C", 0.1667, 0.1667, 0.1272], ["C", 0.3333, 0.5, 0.1272], ["C", 0.5, 0.8333, 0.1272], ["C", 0.5, 0.3333, 0.1272], ["C", 0.6667, 0.6667, 0.1272], ["C", 0.8333, 0.0, 0.1272], ["C", 0.6667, 0.1667, 0.1272], ["C", 0.8333, 0.5, 0.1272], ["C", 0.0, 0.8333, 0.1272], ["C", 0.0, 0.3333, 0.1272], ["Si", 0.1667, 0.6667, 0.1695], ["Si", 0.3333, 0.0, 0.1695], ["Si", 0.1667, 0.1667, 0.1695], ["Si", 0.3333, 0.5, 0.1695], ["Si", 0.5, 0.8333, 0.1695], ["Si", 0.5, 0.3333, 0.1695], ["Si", 0.6667, 0.6667, 0.1695], ["Si", 0.8333, 0.0, 0.1695], ["Si", 0.6667, 0.1667, 0.1695], ["Si", 0.8333, 0.5, 0.1695], ["Si", 0.0, 0.8333, 0.1695], ["Si", 0.0, 0.3333, 0.1695], ["C", 1.0, 0.5, 0.1835], ["C", 0.1667, 0.8333, 0.1835], ["C", 0.0, 0.0, 0.1835], ["C", 0.1667, 0.3333, 0.1835], ["C", 0.3333, 0.6667, 0.1835], ["C", 0.3333, 0.1667, 0.1835], ["C", 0.5, 0.5, 0.1835], ["C", 0.6667, 0.8333, 0.1835], ["C", 0.5, 1.0, 0.1835], ["C", 0.6667, 0.3333, 0.1835], ["C", 0.8333, 0.6667, 0.1835], ["C", 0.8333, 0.1667, 0.1835], ["Si", 1.0, 0.5, 0.226], ["Si", 0.1667, 0.8333, 0.226], ["Si", 0.0, 0.0, 0.226], ["Si", 0.1667, 0.3333, 0.226], ["Si", 0.3333, 0.6667, 0.226], ["Si", 0.3333, 0.1667, 0.226], ["Si", 0.5, 0.5, 0.226], ["Si", 0.6667, 0.8333, 0.226], ["Si", 0.5, 1.0, 0.226], ["Si", 0.6667, 0.3333, 0.226], ["Si", 0.8333, 0.6667, 0.226], ["Si", 0.8333, 0.1667, 0.226], ["C", 0.1667, 0.6667, 0.2402], ["C", 0.3333, 0.0, 0.2402], ["C", 0.1667, 0.1667, 0.2402], ["C", 0.3333, 0.5, 0.2402], ["C", 0.5, 0.8333, 0.2402], ["C", 0.5, 0.3333, 0.2402], ["C", 0.6667, 0.6667, 0.2402], ["C", 0.8333, 0.0, 0.2402], ["C", 0.6667, 0.1667, 0.2402], ["C", 0.8333, 0.5, 0.2402], ["C", 0.0, 0.8333, 0.2402], ["C", 0.0, 0.3333, 0.2402], ["H", 0.1667, 0.6667, 0.2642], ["H", 0.3333, 0.0, 0.2642], ["H", 0.1667, 0.1667, 0.2642], ["H", 0.3333, 0.5, 0.2642], ["H", 0.5, 0.8333, 0.2642], ["H", 0.5, 0.3333, 0.2642], ["H", 0.6667, 0.6667, 0.2642], ["H", 0.8333, 0.0, 0.2642], ["H", 0.6667, 0.1667, 0.2642], ["H", 0.8333, 0.5, 0.2642], ["H", 0.0, 0.8333, 0.2642], ["H", 0.0, 0.3333, 0.2642], ["O", 0.0632, 0.6852, 0.9144], ["Si", 0.3075, 0.1484, 0.685], ["O", 0.1603, 0.8814, 0.7538], ["O", 0.0089, 0.5532, 0.8618], ["Al", 0.0255, 0.8416, 0.67], ["Al", 0.8816, 0.2197, 0.8132], ["Si", 0.4909, 0.169, 0.7375], ["O", 0.2815, 0.9813, 0.9074], ["Al", 0.2668, 0.6787, 0.7953], ["O", 0.6557, 0.283, 0.7461], ["N", 0.1672, 0.3228, 0.6526], ["Al", 0.2503, 0.2621, 0.7355], ["O", 0.0915, 0.673, 0.8], ["Si", 0.3651, 0.5324, 0.8464], ["O", 0.8727, 0.6868, 0.6522], ["O", 0.9766, 0.8632, 0.9187], ["Si", 0.8272, 0.6189, 0.7171], ["Al", 0.8194, 0.9814, 0.6714], ["Al", 0.1821, 0.8145, 0.8856], ["Si", 0.4614, 0.8203, 0.8748], ["O", 0.6755, 0.1064, 0.6976], ["N", 0.4812, 0.8504, 0.9116], ["O", 0.6576, 0.3455, 0.9628], ["N", 0.3676, 0.1732, 0.9592], ["N", 0.3014, 0.4218, 0.7586], ["O", 0.8849, 0.8638, 0.7585], ["O", 0.6679, 0.5853, 0.7091], ["O", 0.3338, 0.6605, 0.9651], ["Si", 0.2041, 0.3672, 0.7924], ["Al", 0.2721, 0.8223, 0.7329], ["O", 0.4459, 0.8422, 0.8018], ["O", 0.2647, 0.2545, 0.8024], ["O", 0.3293, 0.6735, 0.6517], ["O", 0.8762, 0.5099, 0.705], ["N", 0.4565, 0.1506, 0.6996], ["N", 0.8439, 0.231, 0.9594], ["O", 0.3064, 0.2932, 0.6982], ["Al", 0.0843, 0.2853, 0.8833], ["N", 0.6108, 0.4292, 0.7951], ["O", 0.267, 0.6734, 0.7542], ["N", 0.1151, 0.4126, 0.7027], ["O", 0.5655, 0.1192, 0.8017], ["Si", 0.0105, 0.766, 0.9407], ["O", 0.0679, 0.927, 0.8028], ["Al", 0.5975, 0.6738, 0.6862], ["O", 0.1081, 0.9022, 0.8641], ["Si", 0.539, 0.9878, 0.7793], ["Al", 0.0013, 0.7729, 0.7755], ["Al", 0.6082, 0.9428, 0.7177], ["N", 0.871, 0.1623, 0.6544], ["O", 0.9893, 0.0248, 0.9631], ["N", 0.8306, 0.0532, 0.9052], ["O", 0.9743, 0.9642, 0.6511], ["O", 0.3077, 0.8019, 0.8643], ["Al", 0.9524, 0.553, 0.8256], ["O", 0.0326, 0.2806, 0.791], ["O", 0.5953, 0.1424, 0.9231], ["O", 0.9364, 0.2021, 0.8538], ["Si", 0.7333, 0.2802, 0.9399], ["Al", 0.482, 0.8028, 0.9491], ["O", 0.3274, 0.1579, 0.6498], ["O", 0.4993, 0.4795, 0.8462], ["O", 0.5084, 0.3806, 0.9048], ["O", 0.0111, 0.5014, 0.6519], ["Al", 0.9766, 0.5055, 0.8986], ["O", 0.414, 0.593, 0.7032], ["O", 0.0496, 0.3894, 0.9124], ["Al", 0.6025, 0.8532, 0.827], ["Si", 0.4908, 0.3436, 0.8695], ["Al", 0.9577, 0.015, 0.925], ["Al", 0.6373, 0.2873, 0.8191], ["O", 0.4357, 0.0007, 0.7522], ["N", 0.2797, 0.5243, 0.813], ["O", 0.1443, 0.3337, 0.9635], ["O", 0.8124, 0.4006, 0.915], ["O", 0.8615, 0.6061, 0.7556], ["N", 0.4858, 0.7046, 0.8541], ["Si", 0.0214, 0.3623, 0.9494], ["Al", 0.4294, 0.3558, 0.7799], ["O", 0.8711, 0.6698, 0.9623], ["O", 0.4976, 0.4945, 0.9636], ["O", 0.7709, 0.0226, 0.8086], ["O", 0.1796, 0.8411, 0.6507], ["O", 0.1543, 0.8429, 0.9628], ["Si", 0.0251, 0.2546, 0.6776], ["Al", 0.2719, 0.5367, 0.7307], ["O", 0.6729, 0.8245, 0.651], ["O", 0.8577, 0.6661, 0.8265], ["O", 0.1091, 0.1459, 0.9002], ["O", 0.421, 0.8607, 0.7061], ["Al", 0.3135, 0.457, 0.6753], ["N", 0.6339, 0.9798, 0.8621], ["Al", 0.7567, 0.4227, 0.7711], ["O", 0.863, 0.919, 0.8529], ["Al", 0.6464, 0.0209, 0.9054], ["O", 0.4646, 0.9586, 0.9651], ["O", 0.6494, 0.8405, 0.9635], ["O", 0.1583, 0.0053, 0.6956], ["Al", 0.9732, 0.8599, 0.8373], ["O", 0.6504, 0.285, 0.6535], ["O", 0.4846, 0.9952, 0.6524], ["Al", 0.3969, 0.0405, 0.939], ["Al", 0.2098, 0.0706, 0.8848], ["Si", 0.8172, 0.03, 0.8672], ["O", 0.0275, 0.5062, 0.964], ["O", 0.4908, 0.5241, 0.6546], ["Al", 0.6623, 0.5904, 0.819], ["O", 0.9368, 0.7909, 0.7067], ["N", 0.832, 0.3717, 0.807], ["O", 0.2469, 0.4218, 0.8698], ["O", 0.6634, 0.7473, 0.8043], ["Al", 0.3142, 0.8064, 0.6726], ["Al", 0.7613, 0.8996, 0.7773], ["Al", 0.0341, 0.5279, 0.6901], ["O", 0.1646, 0.7133, 0.7001], ["Al", 0.9905, 0.9684, 0.7243], ["O", 0.6221, 0.3276, 0.8558], ["Al", 0.4871, 0.3536, 0.9432], ["Al", 0.1941, 0.0596, 0.7761], ["N", 0.3688, 0.2002, 0.7551], ["Si", 0.5802, 0.1438, 0.6757], ["O", 0.7024, 0.8597, 0.7022], ["O", 0.3397, 0.2011, 0.8626], ["O", 0.9653, 0.0969, 0.6991], ["O", 0.0996, 0.1094, 0.7495], ["N", 0.6454, 0.9512, 0.7574]]}, "definitions": "The barrier for holes is the channel's valence edge less the insulator's, and that for electrons is the insulator's conduction edge less the channel's. By our own rule, the glass's valence edge passes over one filled level for every 20 anions, which in oxides usually puts it 0.2 to 0.7 eV under the highest, and with nitrogen can put it further. Its conduction edge passes over up to as many empty levels that are spread over fewer than ten atoms.", "run_times": ["r²SCAN and HSE06 on the channel's crystal (8 atoms): 8 s on 16 vCPUs (Intel Xeon).", "melt, quench and vibrations of the glass with PET-MAD, 6 runs (125 atoms): 2,406 to 3,298 s each on 4 vCPUs (AMD EPYC).", "r²SCAN relaxation of the glass in the DFT code, 6 runs (125 atoms): 117 to 375 s each on 16 vCPUs (AMD EPYC, Intel Xeon).", "levels of the glass in the DFT code, once with HSE06 and twice with dielectric-dependent PBE0, 6 runs (125 atoms): 243 to 320 s each on 16 vCPUs (AMD EPYC, Intel Xeon).", "melt and quench of the insulator on the channel with PET-MAD, 10 runs (294 atoms): 1,476 to 3,070 s each on 16 vCPUs (AMD EPYC).", "r²SCAN relaxation of the stack in the DFT code, 10 runs (390 atoms): 144 to 233 s each on 16 vCPUs (AMD EPYC, Intel Xeon)."]}